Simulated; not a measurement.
{"formula": "CsK2PdF5", "space_group": "P4/mbm", "property": "band gap", "method": {"name": "HSE06, without phonons or spin–orbit coupling, but for the values that name the coupling", "program": "dft", "known_error": "We have no test on such crystals, and in our tests on nine compounds of Pd, Pt or Ir without moments, none an oxide, fluoride or chloride, HSE06 missed the measured gap by 0.3 eV on average, either way."}, "notes": ["If this gap lies between the filled and the empty d levels of Pd, excitations within that shell can absorb light far below it.", "The change that spin–orbit coupling makes to the gap is from HSE06 made self-consistent with it."], "values": {"band_gap_eV": 4.66, "gap_type": "direct", "valence_top_at": "A", "conduction_bottom_at": "A", "least_direct_gap_eV": 4.66, "band_gap_with_spin_orbit_eV": 4.57, "least_direct_gap_with_spin_orbit_eV": 4.57}, "structure": {"cell": {"a": 7.317, "c": 6.211}, "sites": [["Cs", "2a", 0, 0, 0], ["K", "4h", 0.1753, 0.6753, 0.5], ["Pd", "2d", 0, 0.5, 0], ["F", "2b", 0, 0, 0.5], ["F", "8k", 0.3681, 0.8681, 0.2269]], "relaxed_in": "r²SCAN", "starting_structure": "a calculated one from the Materials Project"}, "ground_state": {"method": "r²SCAN", "program": "dft", "energy_above_hull_meV_per_atom": 0, "band_gap_eV": 2.77, "magnetic_order": "none"}, "notes_on_the_results": {"notes": ["The conduction bands are as low at R, to within 0.01 eV."]}, "run_times": {"this_property": ["HSE06 single point with band energies, 2 runs (18 atoms): 28 s (3×3×3 k-mesh, bands at 7 k-points) and 30 s (36 k-points, bands at 6 k-points) on 16 vCPUs (AMD EPYC).", "r²SCAN+SOC single point with band energies (18 atoms, 16 k-points, with a search for the band edges over many further k-points): 14 s on 16 vCPUs (AMD EPYC).", "HSE06+SOC single point with band energies (18 atoms, 3×3×3 k-mesh, bands at 4 k-points): 2.0 min on 32 vCPUs (AMD EPYC).", "Together these used 85 vCPU-minutes."]}}